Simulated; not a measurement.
{"formula": "In2AsP", "space_group": "R3m", "property": "point defect", "of": {"defect": "As on P's site"}, "method": {"name": "r²SCAN+rVV10 supercell at one k-point, searched from several starting structures in PBEsol, corrected for its size, and set against HSE06's band edges", "program": "VASP 6.6.1, with our DFT code for the band edges and the permittivity, and pydefect 0.10.1 for the correction", "known_error": "This sort of defect wasn't checked systematically, but donors' levels deeper than 0.1 eV were 0.4 eV from measured ones on average, and anion vacancies' 0.6 eV; formation energies were 0.5 eV off for Schottky and Frenkel pairs, nearly all in halides, and a like calculation of neutral oxygen vacancies was 0.8 eV off."}, "notes": ["An electron that might trap itself beside it wasn't sought. Only the nearest neighbours are listed, so longer bonds may be left out."], "caution": "Some of these results are doubtful; see the notes after them.", "structure": {"cell": {"a": 4.23, "c": 20.728}, "sites": [["In", "3a", 0, 0, 0], ["In", "3a", 0, 0, 0.4955], ["As", "3a", 0, 0, 0.6224], ["P", "3a", 0, 0, 0.1231]], "relaxed_in": "r²SCAN+rVV10", "starting_structure": "a calculated one from the Alexandria database"}, "values": {"host_band_gap_eV": 0.83, "stable_charges": [0], "transition_levels": [], "formation_energy_with_fermi_level_at_valence_band_top_eV": {"0": -0.18}, "formation_energy_with_fermi_level_in_mid_gap_eV": -0.18, "growth_for_these_energies": {"favours_the_defect": "most", "chemical_potentials_from_elements_at_0_K_eV": {"As": -0.01, "P": 0.0}, "in_equilibrium_with": ["the phases into which the crystal would decompose, in its place", "solid InAs from the Materials Project"]}}, "ground_state": {"method": "r²SCAN+rVV10", "program": "our DFT code", "energy_above_hull_meV_per_atom": 6, "magnetic_order": "none"}, "notes_on_the_results": {"notes": ["Its formation energy is below zero at every Fermi level, so either the crystal takes up this defect in bulk, or a competing phase that would limit it isn't listed.", "Charges from +2 to −2 were calculated, in a supercell of 48 atoms whose images lie 11.2 Å apart. There, at one mean-value k-point, away from Γ, VASP relaxed 15 defect structures with PBEsol, and then, with r²SCAN+rVV10, the best at each charge that the defect held. A relaxation stops, often at its first step in the second functional, once it is predicted to gain under 4 meV more in the first or 8 meV in the second, and that gain is counted. One that runs out of steps may have up to 50 meV left. The size correction (after Kumagai and Oba) uses a static permittivity of 13.9 to 14.0 by axis. Across a direct gap of only 0.54 eV that permittivity may be too large, and so the correction too small.", "Aligned by the mean electrostatic potential, HSE06's valence-band top lies 0.18 eV below r²SCAN+rVV10's, and its conduction-band bottom 0.14 eV above r²SCAN+rVV10's, whose gap is 0.51 eV with the supercell's settings. Unless it is said below, a deep level stays put while those edges move, so its depth changes by that edge's shift.", "The defect is neutral at every Fermi level, with no level in the gap.", "At a charge of 0, it has 4 In at 2.62 Å, where P had 4 In at 2.57 Å.", "These energies put the crystal 6 meV per atom above its competing phases of other formulas, which is within the functional's error, so it is taken as level with them, which narrows the chemical potentials' range or fixes them.", "With the Fermi level at the valence-band top, the formation energy is 1.83 eV at a charge of +2. By these runs that charge is never stable, and in a larger cell the defect may not keep it.", "Another form of this crystal is 4 meV per atom lower, so this one may be unstable to a distortion that this supercell can't hold.", "The remaining notes are on the crystal's structure and ground state.", "At its size, the gap in r²SCAN+rVV10 is typically 20 to 40% too narrow, by our tests, and can be under half the real one."]}, "run_times": {"this_property": ["Our DFT code, r²SCAN single point, 2 runs (4 atoms): 6 s (108 k-points) and 7 s (392 k-points) on 4 vCPUs (AMD EPYC).", "Our DFT code, r²SCAN single point with band energies, 5 runs (4 atoms): from 6 s (242 k-points, bands at 19 k-points) to 13 s (242 k-points, bands at 150 k-points) on 4 vCPUs (AMD EPYC), summing to 38 s.", "Our DFT code, HSE06 single point with band energies (4 atoms, 196 k-points, bands at 2 k-points): 26 s on 16 vCPUs (AMD EPYC).", "Our DFT code, r²SCAN DFPT Γ-point phonons, permittivity and Born charges with their ground state (4 atoms, 392 k-points, further k-points of its own for the field's response): 47 s on 16 vCPUs (AMD EPYC).", "pydefect, finite-size charge corrections, 14 runs: 2 to 4 s each on 4 vCPUs (AMD EPYC), summing to 36 s.", "Its runs, timed or not, include those on the perfect crystal, and any on an element, but not those behind its hull of competing phases."]}}